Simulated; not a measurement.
{"series": "SiH4* → SiH3* + H* on NiSi(111)", "what_changes": "the layer that covers the face", "about": "These values are gathered from the members' own records, and the series may have further members that aren't given here. A pair of members is compared in the methods that have both. The methods disagree on it if two put it in opposite orders, each by more than any stated margin, and it's otherwise too close to tell if one is within that margin. Signs are counted likewise. A percentage is null where the mean size is within the margin. Agreement between methods doesn't show that they're right.", "quantities": [{"quantity": "the top above the free molecule, in eV", "methods_and_checks": ["Plane-wave PAW DFT. rev-vdW-DF2 made the structures and vibrations, from starts that learned potentials proposed, and r²SCAN+rVV10, optB88-vdW and RPBE are single points on those structures. optB88-vdW is close kin to rev-vdW-DF2, so their agreement shows little. RPBE has no dispersion, so it binds large fragments too weakly, to the slab and to each other. A star marks what is adsorbed. Energies are electronic, with no zero-point energy unless they say so. PET-MAD ran with D3 dispersion. A covered cell keeps its whole layer, and no barrier to getting through that is counted. Against 15 barriers of small molecules on Ru, Rh, Ir and NiAl, derived from measurements (three are those of functionals that match molecular beams, one of them RPBE), the mean absolute error was 0.41 eV (46% of the mean size) in rev-vdW-DF2, 0.50 (55%) in r²SCAN+rVV10, 0.35 (39%) in optB88-vdW and 0.16 (18%) in RPBE. On average rev-vdW-DF2 put the 7 from the gas 0.56 eV (77%) too low, the 5 splittings on the surface 0.29 eV (31%) too low and the 3 recombinations 0.28 eV (22%) too high. In rev-vdW-DF2, 29 differences between them of over 0.2 eV (0.87 on average) were 58% off, and 86% had the right sign. So rev-vdW-DF2 missed our pass mark (0.2 eV and 25%, with differences under 50% off and 85% right in sign). RPBE met it. Trends between faces are barely tested. No measured case had a halogen, a precursor or a large ligand, or was on Mo or a silicide. That check is of clean faces. Among spectators only two values were checked, water's binding among O on Ru and CO's barrier to burning among O on Rh (with 0.44 of a layer, against the measured 0.5), and the mean absolute error was 0.18 eV (20% of the mean size) in rev-vdW-DF2, 0.33 (37%) in r²SCAN+rVV10, 0.18 (21%) in optB88-vdW and 0.27 (30%) in RPBE. These are too few for a pass."], "members": [{"member": "none", "note": "The saddle's mode hardly changes the reacting Si–H distance, so it's mainly another motion, such as a turn, a slide or an approach to the slab.", "rev-vdW-DF2": -0.07, "r²SCAN+rVV10": -0.13, "optB88-vdW": -0.06, "RPBE": 0.38}, {"member": "iPr-dad*, 1 in the cell, or 0.6 a nm² (iPr-dad is 1,4-diisopropyl-1,4-diazabutadiene, C8H16N2)", "rev-vdW-DF2": -0.15, "r²SCAN+rVV10": -0.3, "optB88-vdW": 0.0, "RPBE": 0.44}, {"member": "(Cp)*, 2 in the cell, or 1.3 a nm² (Cp is cyclopentadienyl, C5H5)", "note": "Its own record lists doubts.", "rev-vdW-DF2": -0.16, "r²SCAN+rVV10": -0.31, "optB88-vdW": -0.07, "RPBE": 0.35}, {"member": "iPr-amd*, 2 in the cell, or 1.3 a nm² (iPr-amd is N,N'-diisopropylacetamidinate, C8H17N2)", "note": "In DFT a rough band between a minimum of the reactants and one of the products showed no saddle above both, so the top is the highest minimum on it. Its own record lists doubts.", "rev-vdW-DF2": -0.17, "r²SCAN+rVV10": -0.52, "optB88-vdW": -0.06, "RPBE": 1.07}, {"member": "CH2CHCH2*, 2 in the cell, or 1.7 a nm²", "note": "Its own record lists doubts.", "rev-vdW-DF2": -0.17, "r²SCAN+rVV10": -0.31, "optB88-vdW": -0.05, "RPBE": 0.38}, {"member": "(Cp)*, 3 in the cell, or 1.9 a nm² (Cp is cyclopentadienyl, C5H5)", "note": "Its own record lists doubts.", "rev-vdW-DF2": -0.24, "r²SCAN+rVV10": -0.48, "optB88-vdW": -0.22, "RPBE": 0.2}, {"member": "(EtCp)*, 3 in the cell, or 1.9 a nm² (EtCp is ethylcyclopentadienyl, C7H9)", "note": "Its own record lists doubts.", "rev-vdW-DF2": -0.11, "r²SCAN+rVV10": -0.18, "optB88-vdW": -0.09, "RPBE": 0.5}, {"member": "Me-amd*, 3 in the cell, or 1.9 a nm² (Me-amd is N,N'-dimethylacetamidinate, C4H9N2)", "note": "Its own record lists doubts.", "rev-vdW-DF2": 0.02, "r²SCAN+rVV10": -0.07, "optB88-vdW": 0.17, "RPBE": 0.57}, {"member": "acac*, 3 in the cell, or 1.9 a nm² (acac is acetylacetonate, C5H7O2)", "rev-vdW-DF2": -0.08, "r²SCAN+rVV10": -0.14, "optB88-vdW": -0.09, "RPBE": 0.57}, {"member": "dmap*, 3 in the cell, or 1.9 a nm² (dmap is 1-dimethylamino-2-propoxide, C5H12NO)", "note": "Its own record lists doubts. ", "rev-vdW-DF2": -0.01, "r²SCAN+rVV10": -0.07, "optB88-vdW": 0.0, "RPBE": 0.78}, {"member": "PF3*, 3 in the cell, or 2.6 a nm²", "rev-vdW-DF2": -0.03, "r²SCAN+rVV10": -0.07, "optB88-vdW": -0.06, "RPBE": 0.62}, {"member": "Si*, 3 in the cell, or 2.6 a nm²", "rev-vdW-DF2": 0.06, "r²SCAN+rVV10": 0.05, "optB88-vdW": 0.1, "RPBE": 0.63}, {"member": "Cl*, 8 in the cell, or 6.9 a nm²", "note": "Its own record lists doubts.", "rev-vdW-DF2": 0.09, "r²SCAN+rVV10": 0.02, "optB88-vdW": 0.19, "RPBE": 0.96}, {"member": "CO*, 10 in the cell, or 8.6 a nm²", "note": "Its own record lists doubts. ", "rev-vdW-DF2": 0.89, "r²SCAN+rVV10": 0.82, "optB88-vdW": 0.97, "RPBE": 1.92}], "agreement": {"margin": 0.05, "all methods but RPBE": {"on_each_member's_sign": {"agree": 7, "disagree": 1, "too_close_to_tell": 6}, "on_each_pair's_order": {"agree": 54, "disagree": 5, "too_close_to_tell": 32}}, "all methods": {"on_each_member's_sign": {"agree": 1, "disagree": 11, "too_close_to_tell": 2}, "on_each_pair's_order": {"agree": 47, "disagree": 18, "too_close_to_tell": 26}}, "r²SCAN+rVV10 against rev-vdW-DF2": {"on_each_member's_sign": {"agree": 9, "disagree": 0, "too_close_to_tell": 5}, "on_each_pair's_order": {"agree": 72, "disagree": 0, "too_close_to_tell": 19}, "mean_difference": -0.111, "mean_absolute_difference_as_percent_of_the_mean_size": 69.3, "mean_absolute_difference_in_changes_between_members_as_percent_of_their_mean_size": 39.0}, "optB88-vdW against rev-vdW-DF2": {"on_each_member's_sign": {"agree": 9, "disagree": 0, "too_close_to_tell": 5}, "on_each_pair's_order": {"agree": 55, "disagree": 3, "too_close_to_tell": 33}, "mean_difference": 0.0614, "mean_absolute_difference_as_percent_of_the_mean_size": 41.8, "mean_absolute_difference_in_changes_between_members_as_percent_of_their_mean_size": 29.5}, "RPBE against rev-vdW-DF2": {"on_each_member's_sign": {"agree": 3, "disagree": 8, "too_close_to_tell": 3}, "on_each_pair's_order": {"agree": 59, "disagree": 10, "too_close_to_tell": 22}, "mean_difference": 0.679, "mean_absolute_difference_as_percent_of_the_mean_size": 422.2, "mean_absolute_difference_in_changes_between_members_as_percent_of_their_mean_size": 102.9}}}]}